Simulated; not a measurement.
{"formula": "Ca2H3Br", "space_group": "P-3m1", "property": "refractive index and optical absorption", "method": {"name": "r²SCAN by independent particles, moved to HSE06's gap, without excitons, local fields, phonons or spin–orbit coupling", "program": "dft", "known_error": "In our tests on 54 crystals with direct gaps over 1.2 eV, it missed the refractive index measured below the gap by 3% on average, while Abbe numbers were about a quarter too high, and absorption near the edge was often only half the measured."}, "notes": ["The onsets share the error of HSE06's gap. In our tests on 150 semiconductors to which it gave 1 to 4 eV, HSE06 missed the measured gap by 0.3 eV on average, and was up to about 1 eV too narrow in ionic ones.", "The remaining notes are on the crystal's structure and ground state.", "The gap in r²SCAN is typically 20 to 30% too narrow, by our tests."], "caution": "Some of these results are doubtful; see the notes after them.", "structure": {"cell": {"a": 3.894, "c": 6.855}, "sites": [["Ca", "2d", "1/3", "2/3", 0.185], ["H", "1a", 0, 0, 0], ["H", "2d", "1/3", "2/3", 0.8512], ["Br", "1b", 0, 0, 0.5]], "relaxed_in": "r²SCAN", "starting_structure": "a calculated one from the Materials Project"}, "values": {"refractive_index_at_long_wavelengths": 2.07, "electronic_permittivity": 4.3, "refractive_index_at_589_nm": 2.19, "refractive_index_at_589_nm_by_polarisation": {"across c": 2.25, "along c": 2.08}, "birefringence_at_long_wavelengths": 0.097, "birefringence_at_589_nm": 0.165, "abbe_number": null, "onset_of_direct_absorption_at_1_per_μm_eV": 2.85, "onset_above_band_gap_eV": 0.31, "onset_of_direct_absorption_at_10_per_μm_eV": 3.15, "direct_absorption_at_589_nm_per_μm": 0, "efficiency_of_an_ideal_solar_cell_0.5_μm_thick_by_direct_absorption_percent": 5.5}, "ground_state": {"method": "r²SCAN", "program": "dft", "energy_above_hull_meV_per_atom": 14, "magnetic_order": "none"}, "notes_on_the_results": {"notes": ["Every transition is moved up by 0.30 eV, which makes the least direct gap 2.84 eV, as in HSE06. The band gap in HSE06 is 2.54 eV, and without phonons nothing is absorbed between the two.", "The transition across r²SCAN's least direct gap, at A, is allowed: its Kane energy 2|p|²/m is 10.17 eV, as a mean over polarisations (14 across c and 2.1 along c). That is summed over the 3 transitions within about 0.03 eV of the lowest.", "Some polarisation reaches 1 per μm at 2.85 eV, and at 2.96 eV all of them do, a spread of 0.11 eV. By axis, it is first reached at 2.85 eV across c and 2.96 eV along c.", "Up to 10 eV, the mean ε₂, smoothed, has peaks of 5.9 at 6.4 eV, 7.4 at 7.0 eV and 4.5 at 8.8 eV.", "The mean index rises by 0.1265 from 656 to 486 nm, for an Abbe number of 9.4, which doesn't count, since with phonons the crystal would absorb some of that light across its indirect gap.", "Sunlight (AM1.5G) offers 5.7 mA/cm² above the band gap of 2.54 eV, of which a film 500 nm thick on a mirror, with no reflection at its front, absorbs 2.7 by direct transitions. With only the radiative loss of a perfect absorber with that gap, a film's efficiency would be 5.5%."]}, "run_times": {"this_property": ["HSE06 single point with band energies (6 atoms, 144 k-points, bands at 2 k-points): 10 s on 16 vCPUs (AMD EPYC).", "r²SCAN single point with independent-particle optics, 2 runs (6 atoms, 196 k-points): 4 s (1 k-point for the optics, 21 empty bands) and 28 s (30 empty bands) on 4 vCPUs (AMD EPYC).", "Together these used 4.8 vCPU-minutes."]}}